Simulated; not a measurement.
{"formula": "WTe2", "space_group": "R3m", "property": "orbital make-up of the electronic states", "method": {"name": "r²SCAN+rVV10, with Löwdin's projections of the states", "program": "our DFT code", "known_error": "In our tests on 61 crystals, our DFT code and VASP agreed within 0.05 eV on a centre and 1 point on a share nine times in ten, but another choice of orbitals often changes a share by 10 to 60% of itself, and typically moves a centre by 0.1 eV, or by 0.3 for an early metal's d and 0.7 for a metal's p."}, "notes": ["Our DFT code projects the states on free atoms' orbitals, made orthogonal by Löwdin's method, and our own script averages over energy, so counts and shares are approximate.", "A shell's centre is the mean energy of the middle 80% of its filled states, over all its element's atoms, and its marks are the means around their 10% and 90% points. Its count includes its share of the bonds, so a formally empty shell has one too.", "Energies are from the valence-band top, and states are counted down to −17 eV. A shell may have gaps between its marks, so its centre is a mean and needn't be a level. Weight in a distant band can pull a mark far out, and the centre too.", "The shares of the highest filled and the lowest empty state are means over any states that are degenerate with them. Those within 0.3 eV can differ, since a flatter band nearby can outweigh that state.", "The rest of the states lies in shells that aren't named, such as most elements' outer s, or in no orbital, as between the atoms. Most metals' empty p shells aren't projected on, so their neighbours' counts and shares take in part of that weight.", "These states are calculated without spin–orbit coupling, which would split Te 5p and W 5d.", "The remaining notes are on the crystal's structure and ground state.", "Without spin–orbit coupling, a narrow gap in r²SCAN+rVV10 of a compound of Sb, Te, Hg or Tl can be too wide as well as too narrow.", "With spin–orbit coupling a gap in r²SCAN+rVV10 is usually too narrow, so it needn't be nearer the real one than the gap without."], "caution": "The crystal's structure or ground state is in some doubt; see the notes after the results.", "structure": {"cell": {"a": 3.543, "c": 21.452}, "sites": [["W", "3a", 0, 0, 0], ["Te", "3a", 0, 0, 0.2496], ["Te", "3a", 0, 0, 0.4172]], "relaxed_in": "r²SCAN+rVV10", "starting_structure": "a calculated one from the Open Quantum Materials Database"}, "values": {"filled_shells": {"W 5d": {"electrons_per_atom": 5.2, "centre_eV": -2.46, "lower_mark_eV": -6.6, "upper_mark_eV": -0.6}, "Te 5s": {"electrons_per_atom": 1.8, "centre_eV": -11.43, "lower_mark_eV": -12.7, "upper_mark_eV": -6.6}, "Te 5p": {"electrons_per_atom": 4.1, "centre_eV": -3.27, "lower_mark_eV": -5.6, "upper_mark_eV": -1.1}}, "shares_within_0.3_eV_of_the_valence_band_top_percent": {"W 5d": 73, "Te 5p": 21, "Te 5s": 2, "the rest": 4}, "shares_within_0.3_eV_of_the_conduction_band_bottom_percent": {"W 5d": 69, "Te 5p": 21, "Te 5s": 2, "the rest": 9}, "shares_of_the_highest_filled_state_percent": {"W 5d": 70, "Te 5p": 20, "Te 5s": 6, "the rest": 3}, "shares_of_the_lowest_empty_state_percent": {"W 5d": 60, "Te 5p": 30, "Te 5s": 3, "the rest": 7}}, "ground_state": {"method": "r²SCAN+rVV10", "program": "our DFT code", "energy_above_hull_meV_per_atom": 35, "magnetic_order": "none"}, "notes_on_the_results": {"notes": ["The remaining notes are on the crystal's structure and ground state.", "The crystal lies 35 meV per atom above another structure of this formula, one from the Materials Project in space group Pmn2_1."]}, "run_times": {"this_property": ["Our DFT code, r²SCAN+rVV10 single point with density of states (3 atoms, 8×8×8 k-mesh, 18×18×18 k-mesh for the density of states): 15 s on 16 vCPUs (AMD EPYC)."]}}